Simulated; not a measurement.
{"formula": "Zr2MnRu", "space_group": "P4/mmm", "property": "Bader charges", "method": {"name": "r²SCAN, with Bader's analysis of the density", "program": "our DFT code", "known_error": "In our tests on over 100 crystals, our DFT code's and VASP's mean charges of an element differed by 0.01 e in the median, and by about 0.3 e at most, in perchlorates, where our DFT code's match a calculation with all the electrons."}, "notes": ["A Bader charge is not an oxidation state: in a salt it's usually smaller, and in an alloy it also counts how the atoms share the space.", "Our own script averages the atoms' charges, and gives any maximum of the density on a bond between two like atoms of a non-metal or metalloid to those atoms.", "Electrons between the atoms, as in an electride, count as an atom's unless the density has a maximum there.", "The remaining notes are on the crystal's structure and ground state.", "r²SCAN can give a metal moments that are too large, or that the real one lacks, and can choose the wrong order."], "values": {"mean_charges_e": {"Zr": 1.25, "Mn": -0.69, "Ru": -1.81}, "mean_basin_volumes_Å3": {"Zr": 14.7, "Mn": 17.6, "Ru": 23.4}}, "structure": {"cell": {"a": 4.652, "c": 3.253}, "sites": [["Zr", "2e", 0, 0.5, 0.5], ["Mn", "1a", 0, 0, 0], ["Ru", "1c", 0.5, 0.5, 0]], "relaxed_in": "r²SCAN", "starting_structure": "a calculated one from the Alexandria database"}, "ground_state": {"method": "r²SCAN", "program": "our DFT code", "energy_above_hull_meV_per_atom": 90, "magnetic_order": "antiferromagnetic"}, "run_times": {"this_property": ["Our DFT code, r²SCAN single point with Bader charges (8 atoms, 648 k-points, spin-polarised): 56 s on 4 vCPUs (Intel Xeon)."]}}